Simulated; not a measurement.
{"formula": "Y3CuSiS7", "space_group": "P6_3", "property": "surface energy and band edges", "of": {"face": "(0 0 0 1)", "terminations": ["Si, with S at 0.75 Å beneath it as cut", "3 Y, with 3 S at 0.16 Å beneath it as cut"]}, "method": {"name": "r²SCAN on a slab", "program": "dft"}, "notes": ["The cut breaks 14.2 Y–S (2.83 to 3.14 Å), 1.2 Cu–Cu (2.85 Å) and 1.2 Si–S (2.10 Å) bonds per nm², for the two new faces together.", "The Cu–Cu pairs were taken for bonds by their distances alone. Here those atoms are at most weakly bonded to each other, so those pairs are better read as contacts.", "The slab's two sides differ, so its energy and stress are their means, and any pair of numbers is in the order of the terminations.", "The slab is bare and stoichiometric. A learned potential (PET-OMat) chose its cut.", "The remaining notes are on the crystal's structure and ground state.", "r²SCAN puts Cu's and Ag's filled d levels too high, so such a compound's gap is typically 0.6 to 1.1 eV too narrow, and can close."], "caution": "Some of these results are doubtful; see the notes after them.", "values": {"mean_surface_energy_J_per_m2": null, "ionisation_energy_eV": null, "electron_affinity_eV": null}, "structure": {"cell": {"a": 9.887, "c": 5.704}, "sites": [["Y", "6c", 0.1291, 0.3574, 0], ["Cu", "2a", 0, 0, 0.4558], ["Si", "2b", "1/3", "2/3", 0.5892], ["S", "2b", "1/3", "2/3", 0.2209], ["S", "6c", 0.0941, 0.2565, 0.4713], ["S", "6c", 0.1072, 0.5835, 0.7375]], "relaxed_in": "r²SCAN", "starting_structure": "a calculated one from the Materials Project", "slab": {"atoms": 72, "thickness_A": 17.1, "surface_cell": {"a": 9.89, "b": 9.89, "gamma": 120.0}}}, "ground_state": {"method": "r²SCAN", "program": "dft", "energy_above_hull_meV_per_atom": 0, "magnetic_order": "none"}, "notes_on_the_results": {"notes": ["As cut, the slab has an electric field inside, from a polar cut or from charge that passes between its sides, and it wasn't relaxed. Another termination of this face needn't have one. Such a field tilts a slab's levels, and makes its energy depend on its thickness. So its figures are unreliable, and none is given as a value."], "on_the_method": {"known_error": "None applies, since it gives no value."}}, "run_times": {"this_property": ["The learned potential PET-OMat, first guess at the structure, which DFT may not use (24 atoms): 12 s on 4 vCPUs (Intel Xeon).", "The learned potential PET-OMat, screening and relaxations of candidate slabs, 5 runs (at most 128 atoms): from 64 s (1 face) to 5.1 min (13 faces) on 16 vCPUs (Intel Xeon), summing to 11 min.", "r²SCAN relaxation in a fixed cell, 6 runs (cell with vacuum): from 26 s (48 atoms, 6 k-points, 5 steps) to 1.9 min (120 atoms, 3 k-points, 6 steps) on 16 vCPUs (AMD EPYC), summing to 6.4 min.", "r²SCAN single point, 23 runs: from 20 s (72 atoms, 3 k-points, cell with vacuum) to 8.6 min (120 atoms, 30 k-points, cell with vacuum) on 16 vCPUs (AMD EPYC), summing to 48 min.", "r²SCAN single point, 5 runs (24 atoms): from 23 s to 45 s (both of those: 36 k-points) on 4 vCPUs (AMD EPYC), summing to 2.8 min.", "r²SCAN single point with band energies, 3 runs (bands at 18 k-points, cell with vacuum): from 1.9 min (72 atoms, 12 k-points) to 6.3 min (120 atoms, 8 k-points) on 16 vCPUs (AMD EPYC), summing to 12 min.", "r²SCAN single point with band energies (24 atoms, 36 k-points, bands at 1 k-point): 26 s on 4 vCPUs (AMD EPYC).", "HSE06 single point with band energies (24 atoms, 36 k-points, bands at 2 k-points): 61 s on 16 vCPUs (AMD EPYC).", "HSE06 single point, 3 runs (cell with vacuum): from 22 min (48 atoms, 6 k-points) to 37 min (72 atoms, 3 k-points) on 16 vCPUs (AMD EPYC), summing to 88 min.", "Together these used 45 vCPU-hours.", "These runs were for 9 cuts of its faces together."]}}